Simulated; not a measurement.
{"material": "amorphous SiO₂/largely crystalline HfO₂ with an oxide layer of 75% V and 25% Ti", "family": "dipole layers between amorphous silica and largely crystalline hafnia", "design": {"dopant": "V", "codopant": "Ti", "share": 25}, "added_cations_1e14_per_cm2": {"Ti": 1.81, "V": 5.44}, "method": "Learned potentials made this structure. NEP89 quenched the two films, and PET-MAD relaxed them, and then, with every mass set to 25 u, melted the middle of the stack at 5000 K, held it at 3200 K for 4.5 ps, cooled it to 1400 K in 9 ps and then to 100 K, and relaxed it. r²SCAN at 500 eV (PAW, Γ point, dipole correction) then relaxed it for up to 12 steps, towards 0.12 eV/Å. Atoms tagged 0 stayed where the potentials put them, and those tagged 2 moved as one body. The undoped stacks' and crystalline oxides' values were calculated beforehand in the DFT code, with the same PAW files. A threshold shift is the vacuum step of a blank, which is the same stack with a layer of HfO₂, less this stack's.", "check_against_measurements": "This method missed its check: for six elements, differences between mean shifts were 0.32 V off, where 0.25 was allowed and predicting no change gives 0.44. That supports a large change's direction, and not its size. The other quantities are unchecked. Measured with Ti alone, in other stacks: about +0.25 V for 1 nm of its oxide (Maeng et al., Applied Physics Letters 96, 082905, 2010). No measured shift was compared for V.", "limits": "There is no silicon channel, gate metal or fixed charge, and the layer was put at the interface by hand. The potentials have no explicit long-range electrostatics. PET-MAD's energies favour large dipoles more than r²SCAN's do, so it probably exaggerates differences between layers. The slab's free faces can set its gap. The melt's height is fixed by an assumed volume for each oxide, which the added thickness mostly repeats.", "note": "This is one small glass. Its step scatters from glass to glass by 0.6 to 1.2 V, depending on the layer, so only the mean of many is a prediction. A state's shares are as the DFT code divides it among the atoms, and another division would give other shares.", "zero_of_the_shifts": "The blank only adds HfO₂ to HfO₂, which should shift nothing, yet its vacuum step lies 0.26 ± 0.05 V from that of the stack with no layer, for an unknown cause. So the zero of these shifts is unsure by about that much, and those from the blank were mostly more negative than the measured ones. This layer's mean shift is negative from the blank and positive from the stack with no layer, so the calculation doesn't show which way it moves a threshold.", "threshold_shift_of_all_cells_V": {"mean": -0.222, "standard_error": 0.061, "cells": 125, "mean_from_the_stack_with_no_layer": 0.061}, "r2SCAN": {"vacuum_step_hafnia_less_silica_eV": -0.93, "slab_gap_eV": 1.954, "highest_filled_state_shares": {"O": 0.94, "Si": 0.0, "Hf": 0.05, "V": 0.0, "Ti": 0.0}, "lowest_empty_state_shares": {"O": 0.26, "Si": 0.01, "Hf": 0.0, "V": 0.72, "Ti": 0.0}, "threshold_shift_V": -0.924, "largest_force_left_eV_per_angstrom": 0.098, "dopants": {"Ti": {"effective_coordination_number": 3.96, "oxygen_bond_angstrom": 1.828, "share_of_its_oxygens_on_Si": 0.12, "share_of_its_oxygens_on_Hf": 0.5}, "V": {"effective_coordination_number": 3.75, "oxygen_bond_angstrom": 1.704, "share_of_its_oxygens_on_Si": 0.24, "share_of_its_oxygens_on_Hf": 0.48}}, "Si_O_Si_bridges": 42, "oxygens_on_one_Si": 12, "O_O_bonds": 0}, "structure_from_the_learned_potentials": {"cell_angstrom": [10.5, 10.5, 30.0], "elements": "O O O O O O O O O O Si O O Si O Si O Si Si Si O O Si O Si Si O O O O O O O O O Si Si Si Si O O O O Si Si Si Si O O O O O O Si O Si Si Si O Si Si O O O Si O O O O O O O Hf O O Hf O O O Hf Hf O Hf O Hf Hf Hf Hf O Hf O O Hf O O O Hf Hf Hf O O O O O O O O O O O O Hf Hf O Hf Hf O O O Hf O O Hf O O O O O Hf O O O O O O Hf O O Hf O O O O Hf O O O V Ti O O O O O V V O Ti V O O V O O O O V O O O O", "tags": "000000101001100110010111001110000001011111110011010100101011101010111111111211222211112211212122112222211112221211221211111121212122122122112222111111111111111111111111111", "positions_angstrom": [[5.554, 1.892, 6.348], [6.562, 4.452, 5.84], [10.26, 9.547, 7.786], [0.335, 1.472, 8.904], [4.855, 10.169, 7.713], [3.696, 0.195, 5.372], [7.019, 3.552, 11.995], [0.95, 10.071, 5.459], [0.46, 7.144, 10.304], [6.982, 8.707, 7.814], [5.445, 3.518, 6.642], [6.904, 0.046, 18.751], [7.173, 1.335, 10.869], [2.313, 3.588, 6.276], [0.058, 5.784, 8.051], [3.531, 7.202, 9.718], [10.181, 4.554, 12.7], [0.138, 5.9, 6.437], [1.889, 1.726, 8.508], [7.7, 9.191, 18.834], [4.656, 7.613, 8.618], [2.536, 6.02, 9.186], [5.7, 8.946, 14.526], [7.994, 3.638, 9.592], [2.177, 0.62, 5.832], [10.296, 10.442, 9.114], [3.537, 6.801, 13.893], [3.758, 1.181, 12.173], [9.552, 2.526, 11.332], [8.821, 9.131, 5.755], [3.919, 3.954, 6.185], [5.776, 3.847, 8.232], [0.394, 7.495, 6.087], [2.238, 0.575, 7.441], [6.264, 9.827, 5.572], [7.496, 10.287, 10.529], [7.304, 8.705, 6.2], [3.17, 2.424, 11.24], [0.91, 5.835, 9.422], [2.565, 4.807, 15.559], [8.706, 10.425, 9.47], [5.51, 8.126, 13.118], [4.687, 10.282, 14.387], [0.27, 3.612, 11.55], [7.601, 5.665, 6.282], [6.919, 4.729, 9.036], [8.36, 8.908, 13.295], [8.0, 9.493, 11.836], [7.612, 5.646, 7.905], [4.056, 6.892, 11.213], [9.173, 5.46, 5.836], [2.608, 1.004, 15.903], [2.057, 3.175, 7.824], [10.387, 9.056, 6.243], [0.524, 9.848, 10.406], [5.102, 0.3, 6.228], [4.626, 6.832, 12.73], [5.566, 8.991, 8.578], [0.552, 4.489, 10.212], [1.275, 8.479, 10.731], [7.981, 2.734, 10.951], [7.103, 7.134, 5.746], [5.408, 8.149, 15.896], [1.957, 2.213, 5.41], [5.705, 4.419, 11.607], [1.336, 4.87, 5.926], [6.117, 9.561, 10.004], [6.141, 5.342, 10.306], [1.738, 2.932, 11.849], [8.559, 7.31, 13.225], [2.882, 1.76, 9.79], [5.442, 5.44, 12.816], [9.582, 5.828, 14.037], [1.33, 1.69, 21.003], [8.42, 6.741, 20.945], [1.282, 7.204, 23.096], [9.767, 7.422, 15.741], [6.273, 2.327, 19.084], [8.282, 5.838, 24.571], [10.032, 4.539, 24.2], [4.784, 1.955, 23.098], [4.784, 5.835, 24.568], [10.275, 5.843, 20.429], [8.558, 3.012, 17.063], [2.945, 5.817, 20.455], [5.102, 3.85, 18.527], [6.53, 9.787, 24.198], [6.535, 4.542, 24.198], [8.858, 9.39, 19.955], [6.583, 6.289, 20.272], [6.531, 8.315, 22.806], [7.116, 4.536, 19.536], [1.281, 1.953, 23.1], [1.268, 7.14, 20.979], [1.281, 8.644, 24.621], [8.28, 0.586, 24.575], [1.534, 7.894, 18.711], [1.329, 3.146, 19.547], [10.03, 9.789, 24.198], [3.033, 3.064, 22.814], [10.032, 3.065, 22.812], [8.279, 8.644, 24.618], [4.786, 3.395, 24.625], [1.298, 9.616, 17.526], [3.977, 9.754, 17.657], [4.794, 6.582, 21.079], [8.217, 1.656, 20.908], [4.779, 0.586, 24.57], [10.032, 8.314, 22.808], [3.032, 8.316, 22.808], [3.994, 2.996, 17.124], [8.282, 7.203, 23.093], [3.098, 0.247, 20.58], [1.286, 4.491, 21.03], [4.781, 7.203, 23.094], [3.033, 4.539, 24.2], [5.094, 5.892, 18.523], [1.283, 5.834, 24.569], [9.98, 4.883, 15.98], [8.308, 2.808, 19.214], [1.483, 5.84, 18.931], [8.345, 8.94, 17.338], [4.61, 7.718, 17.734], [7.757, 6.105, 17.061], [8.283, 3.396, 24.625], [9.968, 7.18, 18.582], [10.029, 5.786, 22.613], [2.771, 7.29, 16.951], [8.282, 1.952, 23.1], [3.342, 7.723, 19.404], [1.282, 3.393, 24.628], [3.025, 0.537, 22.614], [7.806, 4.695, 14.645], [3.032, 5.788, 22.614], [10.028, 0.537, 22.615], [6.183, 0.77, 20.476], [4.782, 8.643, 24.622], [6.529, 0.537, 22.614], [10.192, 0.274, 20.481], [4.551, 1.797, 21.015], [1.279, 0.584, 24.572], [6.534, 5.787, 22.611], [6.535, 3.066, 22.811], [3.031, 9.79, 24.199], [1.344, 9.643, 20.166], [0.302, 2.528, 15.153], [10.096, 1.641, 19.037], [1.042, 9.418, 13.706], [2.732, 3.092, 15.968], [9.803, 9.566, 13.756], [6.146, 4.1, 16.642], [3.706, 2.536, 14.32], [1.752, 8.736, 14.986], [1.765, 0.478, 13.566], [3.484, 0.949, 13.882], [7.679, 4.502, 16.279], [2.639, 8.548, 9.877], [2.33, 6.598, 15.171], [8.989, 7.351, 17.151], [0.913, 6.442, 14.135], [2.602, 1.266, 18.814], [2.61, 0.181, 17.408], [9.847, 4.121, 19.429], [4.803, 9.827, 20.469], [6.637, 7.944, 19.027], [1.573, 8.486, 12.318], [10.313, 3.296, 16.465], [3.378, 3.967, 19.616], [4.358, 3.543, 11.254], [1.286, 3.234, 17.417], [7.258, 9.401, 14.394]]}, "structure_after_r2SCAN": {"cell_angstrom": [10.5, 10.5, 30.0], "elements": "O O O O O O O O O O Si O O Si O Si O Si Si Si O O Si O Si Si O O O O O O O O O Si Si Si Si O O O O Si Si Si Si O O O O O O Si O Si Si Si O Si Si O O O Si O O O O O O O Hf O O Hf O O O Hf Hf O Hf O Hf Hf Hf Hf O Hf O O Hf O O O Hf Hf Hf O O O O O O O O O O O O Hf Hf O Hf Hf O O O Hf O O Hf O O O O O Hf O O O O O O Hf O O Hf O O O O Hf O O O V Ti O O O O O V V O Ti V O O V O O O O V O O O O", "tags": "000000101001100110010111001110000001011111110011010100101011101010111111111211222211112211212122112222211112221211221211111121212122122122112222111111111111111111111111111", "positions_angstrom": [[5.554, 1.892, 6.348], [6.562, 4.452, 5.84], [10.26, 9.547, 7.786], [0.335, 1.472, 8.904], [4.855, 10.169, 7.713], [3.696, 0.195, 5.372], [6.982, 3.581, 12.006], [0.95, 10.071, 5.459], [0.43, 7.174, 10.281], [6.982, 8.707, 7.814], [5.445, 3.518, 6.642], [6.54, 0.147, 18.772], [7.178, 1.356, 10.876], [2.313, 3.588, 6.276], [0.058, 5.784, 8.051], [3.525, 7.211, 9.726], [10.194, 4.593, 12.778], [0.138, 5.9, 6.437], [1.889, 1.726, 8.508], [7.397, 9.333, 18.876], [4.656, 7.613, 8.618], [2.518, 6.035, 9.199], [5.591, 8.988, 14.586], [7.992, 3.653, 9.612], [2.177, 0.62, 5.832], [10.296, 10.442, 9.114], [3.359, 6.712, 13.836], [3.755, 1.259, 12.207], [9.528, 2.581, 11.39], [8.821, 9.131, 5.755], [3.919, 3.954, 6.185], [5.776, 3.847, 8.232], [0.394, 7.495, 6.087], [2.238, 0.575, 7.441], [6.264, 9.827, 5.572], [7.488, 10.302, 10.547], [7.304, 8.705, 6.2], [3.151, 2.468, 11.245], [0.893, 5.854, 9.432], [2.544, 4.839, 15.702], [8.713, 10.414, 9.5], [5.343, 8.144, 13.209], [4.62, 10.358, 14.445], [0.251, 3.661, 11.596], [7.601, 5.665, 6.282], [6.919, 4.729, 9.036], [8.296, 8.932, 13.341], [7.936, 9.516, 11.88], [7.612, 5.646, 7.905], [4.047, 6.899, 11.215], [9.173, 5.46, 5.836], [2.366, 1.09, 15.931], [2.057, 3.175, 7.824], [10.387, 9.056, 6.243], [0.537, 9.869, 10.407], [5.102, 0.3, 6.228], [4.527, 6.827, 12.764], [5.566, 8.991, 8.578], [0.517, 4.534, 10.254], [1.254, 8.488, 10.746], [7.963, 2.763, 10.979], [7.103, 7.134, 5.746], [5.251, 8.219, 15.964], [1.957, 2.213, 5.41], [5.677, 4.462, 11.606], [1.336, 4.87, 5.926], [6.117, 9.579, 9.996], [6.135, 5.361, 10.295], [1.722, 2.972, 11.865], [8.534, 7.339, 13.26], [2.864, 1.774, 9.806], [5.404, 5.471, 12.821], [9.466, 5.816, 14.112], [1.042, 1.833, 21.048], [8.151, 6.879, 21.016], [1.0, 7.326, 23.164], [9.524, 7.44, 15.865], [6.034, 2.458, 19.186], [8.0, 5.961, 24.64], [9.75, 4.662, 24.269], [4.503, 2.077, 23.167], [4.503, 5.958, 24.636], [10.008, 5.974, 20.508], [8.19, 3.13, 17.185], [2.687, 5.942, 20.514], [4.874, 3.978, 18.62], [6.248, 9.91, 24.266], [6.253, 4.665, 24.267], [8.529, 9.589, 20.01], [6.306, 6.425, 20.376], [6.249, 8.438, 22.874], [6.826, 4.659, 19.678], [0.999, 2.076, 23.169], [1.006, 7.263, 21.038], [0.999, 8.766, 24.69], [7.998, 0.708, 24.644], [1.274, 8.027, 18.789], [1.082, 3.285, 19.579], [9.748, 9.912, 24.267], [2.751, 3.187, 22.883], [9.75, 3.188, 22.881], [7.997, 8.767, 24.686], [4.504, 3.518, 24.694], [1.101, 9.69, 17.541], [3.782, 9.87, 17.664], [4.508, 6.735, 21.153], [7.971, 1.776, 20.975], [4.497, 0.708, 24.639], [9.75, 8.437, 22.877], [2.75, 8.439, 22.877], [3.873, 2.916, 17.264], [8.0, 7.326, 23.162], [2.814, 0.345, 20.658], [1.031, 4.615, 21.075], [4.499, 7.326, 23.163], [2.751, 4.662, 24.269], [4.835, 6.021, 18.638], [1.001, 5.957, 24.638], [9.772, 4.767, 15.985], [8.037, 2.971, 19.313], [1.234, 5.971, 18.981], [8.065, 9.042, 17.398], [4.398, 7.849, 17.816], [7.608, 6.125, 17.282], [8.001, 3.519, 24.694], [9.718, 7.361, 18.712], [9.748, 5.909, 22.682], [2.609, 7.362, 16.994], [8.0, 2.075, 23.169], [3.086, 7.878, 19.458], [1.0, 3.515, 24.697], [2.743, 0.66, 22.683], [7.575, 4.905, 14.731], [2.75, 5.911, 22.683], [9.746, 0.659, 22.684], [5.906, 0.883, 20.538], [4.5, 8.766, 24.69], [6.247, 0.66, 22.683], [9.898, 0.445, 20.54], [4.271, 1.907, 21.066], [0.997, 0.707, 24.641], [6.252, 5.91, 22.68], [6.253, 3.188, 22.88], [2.749, 9.913, 24.268], [1.025, 9.778, 20.212], [-0.286, 2.268, 15.325], [9.813, 1.784, 19.047], [0.975, 9.459, 13.716], [2.643, 3.108, 16.095], [9.735, 9.602, 13.809], [5.843, 4.33, 16.703], [3.604, 2.582, 14.413], [1.71, 8.797, 14.98], [1.732, 0.513, 13.531], [3.42, 1.011, 13.902], [7.416, 4.62, 16.356], [2.636, 8.555, 9.917], [2.277, 6.603, 15.262], [8.746, 7.456, 17.27], [0.758, 6.469, 14.403], [2.347, 1.323, 18.873], [2.398, 0.277, 17.445], [9.599, 4.274, 19.467], [4.522, 9.945, 20.548], [6.374, 8.064, 19.098], [1.463, 8.467, 12.35], [9.994, 3.195, 16.589], [3.11, 4.092, 19.643], [4.325, 3.598, 11.237], [1.084, 3.224, 17.402], [7.165, 9.386, 14.432]]}, "run_times": ["melt and quench of 2 cells with the learned potential PET-MAD, 64 runs (171 atoms): 2,806 to 5,474 s each on 4 vCPUs (AMD EPYC, Intel Xeon).", "r²SCAN relaxation, 127 runs (171 atoms): 115 to 875 s each on 16 vCPUs (AMD EPYC, Intel Xeon).", "HSE06 single point, 4 runs (171 atoms): 516 to 1,240 s each on 16 vCPUs (AMD EPYC, Intel Xeon)."]}